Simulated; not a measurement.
{"formula": "PdAu2In3", "space_group": "Cmmm", "property": "relaxed structure and formation energy", "method": {"name": "r²SCAN", "program": "dft", "known_error": "On alloys and other crystals with few anions or none in our tests, it missed measured formation enthalpies by 0.05 eV per atom and volumes by 1.5% on average. Its competing phases and elements may have used any of our builds. Put on one zero, their energies agreed within 0.13 meV per atom in nine of ten, but about one magnetic run in fifty ended in another state."}, "notes": ["A learned potential took the relaxation's first steps, and DFT finished it. No distortion of lower symmetry was looked for, except any that an order of spins or orbitals brings, so the crystal may be unstable against one.", "The values with spin–orbit coupling rest on a further run, with no atom moved. All the others leave it out.", "The hull is built from a list of measured and predicted phases of these elements, in the same method. Most of those were relaxed by a learned potential and then loosely by DFT, which in a few left the potential's cell as it was.", "In our tests the cohesive energies of 22 transition metals missed by 0.4 eV per atom on average, and a compound carries its elements' errors in proportion.", "The states at the Fermi level are averaged over about 0.1 eV.", "A label such as In1 counts that element's sites, in the structure's order.", "The formation energy is relative to fcc Pd (ferromagnetic in r²SCAN, unlike the real metal; the moments lower that metal by about 10 meV per Pd atom), fcc Au and tetragonal In.", "Our list of phases has no other structure of this formula, so none was compared."], "caution": "Some of these results are doubtful; see the notes after them.", "values": {"formation_energy_eV_per_atom": -0.289, "energy_above_hull_meV_per_atom": 89, "cohesive_energy_eV_per_atom": 3.31, "band_gap_eV": 0.0, "states_at_fermi_level_per_eV_per_atom": 0.27, "unenhanced_sommerfeld_coefficient_mJ_per_K2_per_mol_of_atoms": 0.64, "density_g_per_cm3": 11.38, "volume_Å3_per_atom": 20.54, "magnetic_order": "none", "formation_energy_with_spin_orbit_eV_per_atom": -0.287, "band_gap_with_spin_orbit_eV": 0.0, "states_at_fermi_level_with_spin_orbit_per_eV_per_atom": 0.28, "dimensions_of_bonding": 3, "is_polar": false, "nearest_neighbours_Å": {"Pd–In": 2.74, "Au–In": 2.83}, "neighbours": {"Pd": "8 In (4 at 2.74 and 4 at 2.92 Å) and 2 Pd at 3.02 Å", "Au": "6 In (4 at 2.83 and 2 at 3.55 Å) and 4 Au (2 at 2.92 and 2 at 3.02 Å)", "In1": "4 Pd at 2.74 Å, 6 In (2 at 3.02 and 4 at 3.39 Å) and 4 Au at 3.55 Å", "In2": "4 Au at 2.83 Å, 2 Pd at 2.92 Å and 4 In (2 at 3.02 and 2 at 3.39 Å)"}, "shortest_distances_of_other_pairs_Å": {"Pd–Au": 3.94}, "lowest_mixture_of_other_formulas": [{"formula": "AuIn", "space_group": "Cmcm", "share_of_atoms": 0.611, "formation_energy_eV_per_atom": -0.28, "structure_is_from": "our own calculations"}, {"formula": "Pd2In3", "space_group": "P-3m1", "share_of_atoms": 0.278, "formation_energy_eV_per_atom": -0.556, "structure_is_from": "the Materials Project"}, {"formula": "Pd2AuIn", "space_group": "P4/mmm", "share_of_atoms": 0.111, "formation_energy_eV_per_atom": -0.478, "structure_is_from": "OQMD"}], "energy_above_that_mixture_meV_per_atom": 89}, "structure": {"cell": {"a": 3.019, "b": 17.846, "c": 4.575}, "sites": [["Pd", "2a", 0, 0, 0], ["Au", "4j", 0, 0.18, 0.5], ["In", "2c", 0.5, 0, 0.5], ["In", "4i", 0, 0.36, 0]], "relaxed_in": "r²SCAN", "before_relaxation": {"source": "a calculated one from the Alexandria database", "space_group": "Cmmm", "cell": {"a": 3.044, "b": 17.692, "c": 4.681}, "sites": [["Pd", "2a", 0, 0, 0], ["Au", "4j", 0, 0.1789, 0.5], ["In", "2c", 0.5, 0, 0.5], ["In", "4i", 0, 0.3582, 0]]}}, "notes_on_the_results": {"notes": ["In a separate calculation of its elastic constants at 0 K, a strain lowered the structure's energy, so it came out mechanically unstable. These values are for it undistorted.", "No lower state came from starting with parallel spins."]}, "run_times": {"relaxation_and_ground_state": ["The learned potential PET-MAD, first guess at the structure, which DFT may not use (6 atoms): 13 s on 4 vCPUs (AMD EPYC).", "r²SCAN single point, 5 runs (6 atoms): from 5 s (336 k-points, light settings) to 22 s (336 k-points, spin-polarised, light settings) on 4 vCPUs, summing to 73 s.", "r²SCAN relaxation, 2 runs (6 atoms): 7 s (360 k-points, 6 steps) and 15 s (972 k-points, 5 steps) on 16 vCPUs (AMD EPYC).", "r²SCAN single point with band energies (6 atoms, 450 k-points, bands at 319 k-points): 11 s on 16 vCPUs (Intel Xeon).", "r²SCAN single point with density of states (6 atoms, 200 k-points, 1,600-point k-mesh for the density of states): 11 s on 4 vCPUs (AMD EPYC).", "r²SCAN+SOC single point with density of states (6 atoms, 200 k-points, 1,600-point k-mesh for the density of states): 28 s on 16 vCPUs (Intel Xeon).", "Together these used 23 vCPU-minutes."]}}